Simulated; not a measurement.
{"formula": "MgTa2O6", "space_group": "P4_2/mnm", "property": "the electronic and static permittivities, Born charges and optical vibrations at Γ", "method": {"name": "the dielectric response, starting from the crystal as relaxed in r²SCAN+D4", "program": "our DFT code", "run_in": "r²SCAN+D4", "as_run": ["Our DFT code calculated the response to a field by perturbation theory in r²SCAN, and the vibrations at Γ from displacements in r²SCAN+D4, for the relaxed crystal."], "by_quantity": ["birefringence: r²SCAN, of the electrons alone, at long wavelengths; in size", "electronic permittivity: r²SCAN", "refractive index: r²SCAN, of the electrons alone, at long wavelengths"], "in_general": "Perturbation theory gives the electronic permittivity and, except in most magnets, the Born charges. Where it can't take the ground state's functional, another stands in. Harmonic vibrations give the ions' part. Against measurements, r²SCAN's electronic permittivity was typically 5% off (HSE06's 2%), at worst 31% high or 66% low, and the top frequency 3%. Across 120 crystals, r²SCAN's static permittivity was typically 4% off below 20, and 21% above. Our DFT code gives the electrons' response and force constants. A repeat uses VASP. Our own scripts take slopes where runs give only forces or Berry phases, impose symmetry and sum rules, find the modes, and apply Gonze and Lee's formulas."}, "notes": ["Our DFT code calculated the response to a field by perturbation theory in r²SCAN, and the vibrations at Γ from displacements in r²SCAN+D4, for the relaxed crystal."], "values": {"electronic_permittivity": "4.68 (in r²SCAN)", "static_permittivity": 30.7, "refractive_index": "2.164 (in r²SCAN)", "birefringence": "0.098 (in r²SCAN)", "lowest_optical_vibration_at_Γ_in_cm⁻¹": 27, "highest_vibration_at_Γ_without_the_longitudinal_shift_in_cm⁻¹": 896, "highest_vibration_at_Γ_with_the_longitudinal_shift_in_cm⁻¹": 896}, "structure": {"cell": {"a": 4.714, "c": 9.179}, "sites": [["Mg", "2a", 0, 0, 0], ["Ta", "4e", 0, 0, 0.3322], ["O", "4f", 0.3103, 0.3103, 0], ["O", "8j", 0.2978, 0.2978, 0.3246]], "relaxed_in": "r²SCAN+D4", "starting_structure": "a measured one from the Crystallography Open Database"}, "notes_on_the_results": {"notes": ["Electronic permittivity ε∞, with the ions held: 4.54 in the plane of a and b and 4.97 along c, with a mean of 4.68. Well below the gap and above the vibrations, the mean gives a refractive index of 2.164, and the birefringence is 0.098, with the higher index for a field along c.", "Born charges in e, as means over directions: Mg +2.36 (principal values +2.06, +2.48 and +2.54), Ta +7.12 (principal values +6.06, +7.56 and +7.72), O1 −2.59 (principal values −4.08, −2.41 and −1.28), O2 −2.85 (principal values −5.31, −1.90 and −1.35).", "Static permittivity, with the ions free and the cell held: 30.3 in the plane of a and b and 31.7 along c, with a mean of 30.7. Of the 26.1 that the ions add to the mean, 13.1 comes from the vibration at 216 cm⁻¹ (kinetic energy 75% O and 23% Ta), 8.34 from that at 280 cm⁻¹ (78% O and 21% Ta) and 2.10 from that at 525 cm⁻¹ (93% O). The polar vibrations' mean frequency, weighted by what each adds and taken over inverse squares, is 250 cm⁻¹.", "Optical vibrations at Γ, without the longitudinal shift, run from 27 to 896 cm⁻¹, and number 51. The lowest one's kinetic energy is 100% Ta, and the highest one's 99% O. With the field that a long polar wave brings, the polar vibrations reach 888 cm⁻¹ at most, so the highest frequency is still the 896 of one that isn't polar."]}, "run_times": {"this_calculation": ["Our DFT code, r²SCAN+D4 finite-difference Γ-point phonons with their ground state (18 atoms, 75 k-points): 38 s on 16 vCPUs (AMD EPYC).", "Our DFT code, r²SCAN DFPT permittivity and Born charges with their ground state (18 atoms, 75 k-points, 75-point k-mesh for the density and further k-points of its own for the field's response): 32 s on 16 vCPUs (Intel Xeon).", "Together these used 19 vCPU-minutes."]}}